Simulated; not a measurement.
{"formula": "Mn2VTe4", "space_group": "C2/m", "property": "magnetocrystalline anisotropy and orbital moments", "method": {"name": "r²SCAN with spin–orbit coupling, in the projected form, by second variation, summed by tetrahedra, without the spins' canting", "program": "dft", "known_error": "On 20 ferromagnetic metals in our tests, given their measured structures and orders, it had the measured easy direction for 16 and the anisotropy constant within a factor of two for 10, but another order can reverse its sign. r²SCAN has no unique form for spins that can tilt. On 60 random magnets with small cells, in the DFT code but with smearing, older PAW data and coarser k-meshes, the spin–orbit part in its multicollinear form, which we trust less, differed from the projected form's by a median of 21%, and had the other sign for 6."}, "notes": ["These values belong to the calculated collinear order, which may well not be the real one, and another order would have others.", "The anisotropy field is 2K/M, the magnetic hardness is √(K/μ₀M²), and the bound on the energy product is for a coercivity as large as that field.", "The anisotropy is for 0 K, and includes the dipolar energy. We haven't tested the orbital moments against measurements.", "An element's sites are numbered as they come in the structure.", "The remaining notes are on the crystal's structure and ground state.", "r²SCAN can give a metal moments that are too large, or that the real one lacks, and can choose the wrong order."], "values": {"anisotropy_constant_MJ_per_m3": 0.98, "anisotropy_energy_meV_per_magnetic_atom": 0.37, "easy_axis": "[1 0 0.14]", "hard_axis": "b", "direction_is_clear_of_the_k_point_error": true, "anisotropy_field_T": 3.4, "magnetic_hardness_parameter": 1.55, "bound_on_the_energy_product_kJ_per_m3": 103, "spin_magnetisation_T": 0.72, "orbital_moments_μB": {"spins along [1 0 0.14]": {"Mn": 0.035, "V": -0.052, "Te1": 0.036, "Te2": 0.03}, "spins along [0.21 0 1]": {"Mn": 0.041, "V": 0.003, "Te1": 0.053, "Te2": 0.018}}}, "structure": {"cell": {"a": 14.124, "b": 4.079, "c": 7.034, "beta": 118.29}, "sites": [["Mn", "4i", 0.2625, 0, 0.2828], ["V", "2a", 0, 0, 0], ["Te", "4i", 0.1128, 0, 0.4477], ["Te", "4i", 0.3694, 0, 0.0254]], "relaxed_in": "r²SCAN", "starting_structure": "a calculated one from the Alexandria database"}, "ground_state": {"method": "r²SCAN", "program": "dft", "energy_above_hull_meV_per_atom": 49, "magnetic_order": "ferromagnetic"}, "notes_on_the_results": {"notes": ["Spin–orbit coupling is added to the collinear state by second variation. In r²SCAN the spin moments within atomic spheres are Mn 4.23, V 2.42, Te1 −0.15, Te2 −0.08 μB. The magnetic atoms are taken to be those of Mn and V.", "The easiest direction is [1 0 0.14]. Spins along [0.21 0 1] cost 0.365 meV per magnetic atom more, and along b, the hardest, 1.038. The barrier between the first two is K = 0.98 MJ/m³, to within about 0.06 from the k-points and how they are summed.", "In meV per magnetic atom, the energy along [0.21 0 1] less that along [1 0 0.14] is made of +0.322 from spin–orbit coupling in second variation with smearing, +0.046 from removing the smearing and −0.002 from the dipolar fields between the atoms (without a sample's shape). Half the change in each element's spin–orbit energy is Mn −0.011, V +0.044, Te +0.216. That splits what two elements cause together equally between them, and would add up to the first part if second order were exact.", "Orbital moments are means over a site's atoms, projected on orthogonalised (Löwdin) atomic orbitals, in second variation, and positive where parallel to the atom's spin.", "The dipolar part is summed over the spin density of the run without spin–orbit coupling. It leaves out each atom's field on itself, taking an atom to be all the points that lie nearest to it.", "In its projected form, r²SCAN sees the spin density only along the direction that is being tested, so a tilt of the spins away from that direction has no exchange field. Symmetry lets the spins cant when they lie along some of these directions. The projected form leaves out the energy of that canting, which can exceed the whole anisotropy, and reverse its sign.", "The finest k-mesh has 6,561 points. The directions' energies are summed on it by tetrahedra, which have no smearing but converge more slowly with the k-mesh. The density, the spin and orbital moments and the elements' shares have a Gaussian smearing of 0.1 eV. The PAW data and the cutoff, of 528 eV, are the defaults of the DFT code."]}, "run_times": {"this_property": ["r²SCAN single point (7 atoms, 243 k-points, spin-polarised): 17 s on 8 vCPUs (Intel Xeon).", "NumPy and SciPy, dipolar sum over the spin density: 2 s on 8 vCPUs (Intel Xeon).", "r²SCAN single point with force-theorem magnetic anisotropy, continued from the converged state, 2 runs (7 atoms, 243 k-points, spin-polarised): 4.8 min (1,944-point k-mesh for the non-self-consistent bands) and 8.3 min (6,561-point k-mesh for the non-self-consistent bands) on 8 vCPUs (Intel Xeon).", "Together these used 1.8 vCPU-hours."]}}